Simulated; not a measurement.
{"formula": "AlTiV2O6", "space_group": "R3", "property": "effective masses", "method": {"name": "r²SCAN+U without spin–orbit coupling or phonons, as the bare bands' conductivity masses, averaged over each edge's carriers at 300 K", "program": "The DFT code and BoltzTraP2 26.3.1"}, "notes": ["A carrier's mass is the harmonic mean over directions.", "The distance to the next band is the least at one k-point, among the states within 0.1 eV of the edge.", "The moments are held in their order, which a real crystal may have lost at 300 K. Another order, even of nearly the same energy, can halve or double a heavy mass.", "These masses can depend strongly on the U, and with the same U two codes differed by a quarter in one of our tests. Real carriers in such a crystal may hop as small polarons, which are left out.", "The remaining notes are on the crystal's structure and ground state.", "In our tests on oxides, the gap in r²SCAN with a U missed measured ones by 0.5 eV on average, and was about as often too wide as too narrow.", "r²SCAN+U can choose the wrong magnetic order, or give one to a crystal that really has none."], "caution": "Some of these results are doubtful; see the notes after them.", "structure": {"cell": {"a": 4.993, "c": 13.724}, "sites": [["Al", "3a", 0, 0, 0], ["Ti", "3a", 0, 0, 0.4981], ["V", "3a", 0, 0, 0.2028], ["V", "3a", 0, 0, 0.7001], ["O", "9b", 0.0129, 0.3776, 0.2695], ["O", "9b", 0.0207, 0.6492, 0.7636]], "relaxed_in": "r²SCAN+U (U = 1.4 eV on Ti and 1 eV on V)", "starting_structure": "a calculated one from the Alexandria database"}, "values": {"electron_mass_mₑ": 12, "electron_masses_by_direction_mₑ": {"in the ab plane": 9.8, "along c": 25}, "electron_density_of_states_mass_mₑ": 9.6, "effective_density_of_conduction_states_at_300_K_per_cm3": 7.4e+20, "distance_to_the_next_conduction_band_of_its_spin_eV": 0.39, "hole_mass_mₑ": 10, "hole_masses_by_direction_mₑ": {"in the ab plane": 7.2, "along c": 41}, "hole_density_of_states_mass_mₑ": 9.0, "effective_density_of_valence_states_at_300_K_per_cm3": 6.7e+20, "distance_to_the_next_valence_band_of_its_spin_eV": 0.09}, "ground_state": {"method": "r²SCAN+U", "program": "dft", "energy_above_hull_meV_per_atom": 46, "magnetic_order": "antiferromagnetic"}, "notes_on_the_results": {"notes": ["The gap of these bands, 0.62 eV, is well under HSE06's, 1.37, but HSE06 can overstate the gaps of such compounds, so either may be the nearer.", "The magnetic cell is twice as large as the crystal's primitive cell. That folds the bands, so the next band can be the same one, brought from another wavevector."], "on_the_method": {"known_error": "We have no test on magnets or on bands as narrow as its electrons' and holes', whose masses depend strongly on the functional and the U, and whose real carriers often hop as small polarons."}}, "run_times": {"this_property": ["r²SCAN+U single point with band energies, 4 runs (20 atoms, 256 k-points, spin-polarised): from 22 s (bands at 56 k-points) to 55 s (bands at 320 k-points) on 16 vCPUs (AMD EPYC), summing to 2.6 min.", "BoltzTraP2, band interpolation and Boltzmann transport (20 atoms, 10 bands, 104 irreducible k-points): 4 s on 4 vCPUs (AMD EPYC).", "Together these used 42 vCPU-minutes."]}}